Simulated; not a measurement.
{"formula": "Ni2VSe4", "space_group": "P-42m", "property": "magnetic moments under pressure", "method": {"name": "r²SCAN+rVV10, from cells of slightly less and more volume with the shape and atoms relaxed, at 0 K", "program": "dft", "known_error": "In our tests of r²SCAN on three strongly magnetic metals, the net moment's fall with pressure was within 12% of the measured one in two of them, but three times too small in YFe₂, and in 29 crystals whose d ln m/d ln V was 1 or more, another meta-GGA found no magnetic order in half, and typically differed by a factor of two in the rest."}, "notes": ["Its molecules, chains or layers are only weakly bound to one another, so the modulus, and any slope per GPa, is rough.", "The remaining notes are on the crystal's structure and ground state.", "r²SCAN+rVV10 can give a metal moments that are too large, or that the real one lacks, and can choose the wrong order."], "caution": "The crystal's structure or ground state is in some doubt; see the notes after the results.", "structure": {"cell": {"a": 5.427, "c": 5.314}, "sites": [["Ni", "2e", 0.5, 0, 0], ["V", "1a", 0, 0, 0], ["Se", "4n", 0.2458, 0.2458, 0.2496]], "relaxed_in": "r²SCAN+rVV10", "starting_structure": "a calculated one from the Alexandria database"}, "values": {"log_moment_slope_with_log_volume": 0.67, "hydrostatic_bulk_modulus_GPa": 23.4}, "ground_state": {"method": "r²SCAN+rVV10", "program": "dft", "energy_above_hull_meV_per_atom": 105, "magnetic_order": "antiferromagnetic"}, "notes_on_the_results": {"notes": ["With 2% less and more volume (steps of 0.02 in ln V), and the shape and atoms relaxed, in the same magnetic order, the pressure changes by +0.50 and −0.43 GPa, which is a bulk modulus of 23.4 GPa. Each 1% of volume changes a by 0.15% and c by 0.70%.", "The integral of the spin density's size, which is 0.46 μB per atom, changes by −1.39% when squeezed and by +1.31% when stretched, so d ln m/d ln V is 0.67.", "The remaining notes are on the crystal's structure and ground state.", "The ground state's bands, in r²SCAN+rVV10, touch or overlap only slightly, and that functional can close a real gap."]}, "run_times": {"this_property": ["r²SCAN+rVV10 relaxation in a fixed cell, 5 runs (14 atoms, 294 k-points, spin-polarised): from 38 s (1 step) to 2.1 min (3 steps) on 16 vCPUs (Intel Xeon), summing to 5.3 min."]}}